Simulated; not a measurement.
{"material": "amorphous Si₅₇Al₂₄Zr₁₀B₉ oxynitride with 16% N", "nominal_atomic_percent": {"Al": 8.89, "B": 3.33, "N": 10.07, "O": 52.88, "Si": 21.12, "Zr": 3.7}, "how_its_cells_were_made": "The learned potential PET-MAD-S 1.6 cooled 6 melts of about 99 atoms (starting temperature 3800 to 4400 K) at 100 to 120 K/ps, with its pressure corrected to DFT's, to 45% of their starting temperature, and then to 300 K in a few ps. VASP, in r²SCAN+rVV10 without spin, then relaxed each glass's atoms and volume at 0 K. Springs kept the hot anions from pairing. So fast a quench leaves more disorder than a real glass has, and the composition may really crystallise or unmix.", "caution": "Some of these results are doubtful; see the notes after them.", "cells": 6, "density": {"method": "The volume that VASP's r²SCAN+rVV10 gave after the learned potential's quench.", "known_error": "It was 4% from the measured density (root mean square) in 45 oxide glasses and dense films.", "g_per_cm3": 2.77}, "thermal_conductivity": {"method": "Calculated by the harmonic theory of Allen and Feldman, in r²SCAN+rVV10 without spin, by our plane-wave PAW DFT code. That relaxed each cell's atoms again at its volume, to 0.003 eV/Å, and found its force constants by perturbation theory, at 500 eV and Γ. They were interpolated to 4×4×4 wavevectors, with the long-ranged forces of the Born charges. A mode's diffusivity sums its couplings to the others by the heat flux, and we gave that sum's delta function a Gaussian's standard deviation of 1.5 to 1.6 meV, which is four spacings of the lower half of the modes. The modes have Bose–Einstein statistics, and the structure is frozen at every temperature. Anharmonicity, the long free paths of sound waves, any electrons' heat and a film's interfaces are left out.", "known_error": "It usually reads low, and it failed its check on films. For about 55 bulk oxide glasses at room temperature, it gave a median 0.8 of the measured value, and 0.65 to 1.1 for eight in ten. About a quarter of those were measured as diffusivities, which we multiplied by our own heat capacities. For 19 oxide and nitride films the median was 0.8 too, but that range was 0.5 to 1.6, and it predicted the changes between one laboratory's films no better than assuming none. In–Zn and In–Ga–Zn oxides read 0.45 to 0.75, and no oxide of Hf or Zr could be checked. Other temperatures are nearly unchecked, and the cold values can be much lower still, as Si₃N₄'s was at 100 K.", "numerical_tests": "In tests on three to fourteen oxide cells each, other k-points, a higher cutoff or HSE06 moved the value at 300 K by under 2%. Twice the atoms moved Al₂O₃'s by 2%, and SiO₂'s by −1 ± 8%. VASP's force constants, with our own sum, agreed within 3% in two cells.", "cautions": ["Some of these results are doubtful; see the notes after them."], "at_300_k_w_per_m_k": 0.882, "its_standard_error_over_the_cells": 0.04, "by_cell_at_300_k_w_per_m_k": {"1": 0.92, "2": 0.948, "3": 0.795, "4": 0.854, "5": 0.771, "6": 1.0}, "thermal_diffusivity_at_300_k_mm2_per_s": 0.461, "by_temperature_w_per_m_k": {"100 K": 0.415, "150 K": 0.593, "200 K": 0.72, "250 K": 0.812, "300 K": 0.882, "400 K": 0.976, "500 K": 1.03, "600 K": 1.07}, "notes_on_the_results": {"cautions": ["In cell 6, some interpolated modes away from Γ are imaginary, and are left out."]}}, "minimum_thermal_conductivity": {"method": "Cahill and Pohl's formula, for comparison, with the speeds of sound from Voigt's averages of VASP's r²SCAN+rVV10 elastic constants. For those a learned potential proposed how the ions follow a strain.", "known_error": "For about 75 oxides and nitrides, the value at 300 K was a median 1.0 times the measured one, and 0.7 to 1.6 for eight in ten. Such cells' Young's moduli average about a fifth under the measured ones, so the speeds are probably a tenth low.", "longitudinal_and_transverse_speeds_km_per_s": [6.51, 3.74], "at_300_k_w_per_m_k": 1.2, "at_high_temperature_w_per_m_k": 1.4}, "thermodynamics": {"method": "Our harmonic sums over the same r²SCAN+rVV10 modes of our DFT code, at constant volume.", "known_error": "They weren't checked against measurements. They leave out anharmonicity, expansion, the glass transition and the configurational entropy.", "heat_capacity_j_per_g_k": {"100 K": 0.234, "150 K": 0.378, "200 K": 0.501, "250 K": 0.604, "300 K": 0.69, "400 K": 0.817, "500 K": 0.902, "600 K": 0.959}, "vibrational_entropy_at_300_k_j_per_k_and_mole_of_atoms": 13.9, "zero_point_energy_mev_per_atom": 101.0}, "vibrations": {"method": "Our sums over the same harmonic r²SCAN+rVV10 modes and Allen–Feldman diffusivities of our DFT code, with the cells pooled. A participation ratio is 1 where all atoms share a mode's energy equally.", "known_error": "They weren't checked against measurements. In four cells of various glasses, VASP's wavenumbers agreed within about 5 cm⁻¹ (root mean square). So small a cell describes the lowest band poorly, and overstates a localised mode's participation ratio.", "columns": ["per cent of the modes", "their mean diffusivity in mm²/s", "per cent of the conductivity at 300 K", "their mean participation ratio at Γ", "per cent of the infrared intensity at Γ, by the Born charges of every cell"], "by_wavenumber_per_cm": {"0 to 100": [4.6, 0.917, 15.0, 0.35, 0.2], "100 to 200": [12.0, 0.649, 26.7, 0.44, 0.9], "200 to 300": [13.2, 0.526, 22.1, 0.45, 2.5], "300 to 400": [12.9, 0.41, 15.1, 0.45, 5.5], "400 to 500": [10.9, 0.335, 9.0, 0.43, 8.7], "500 to 600": [7.7, 0.252, 4.0, 0.34, 6.1], "600 to 700": [7.1, 0.255, 3.1, 0.3, 6.9], "700 to 800": [7.5, 0.228, 2.3, 0.28, 8.7], "800 to 900": [5.5, 0.147, 0.9, 0.17, 11.4], "900 to 1000": [5.1, 0.138, 0.5, 0.13, 14.8], "1000 to 1100": [6.5, 0.21, 0.8, 0.16, 17.1], "1100 to 1200": [4.7, 0.226, 0.5, 0.12, 8.9], "1200 to 1300": [1.2, 0.108, 0.0, 0.04, 2.7], "1300 to 1400": [0.4, 0.088, 0.0, 0.02, 1.9], "1400 to 1500": [0.3, 0.051, 0.0, 0.02, 1.6], "1500 to 1600": [0.2, 0.03, 0.0, 0.02, 0.5], "1700 to 1800": [0.1, 0.056, 0.0, 0.02, 0.8], "1800 to 1900": [0.1, 0.035, 0.0, 0.02, 0.3], "2000 to 2100": [0.1, 0.025, 0.0, 0.02, 0.4]}}, "dielectric_response": {"method": "Perturbation theory in r²SCAN+rVV10 by our DFT code, on a shifted 2×2×2 mesh, with the ions' part from the harmonic modes at Γ. One soft mode can dominate that part in a cell, so these are medians over every cell.", "known_error": "These weren't themselves checked against measurements. In 356 oxide cells both constants were a median 2% above those of a method in VASP, whose static constant erred by about 25% against measured oxides. That one was 1.6 to 1.8 times too high for five of nine films with much La or Zr, and only 0.4 to 0.6 of the four highest measured constants, those of Nb₂O₅, SrTa₂O₆, LaLuO₃ and a bismuth borate.", "electronic_dielectric_constant": 2.8, "static_dielectric_constant": 6.35, "mean_born_charges_e": {"Al": 2.74, "B": 1.96, "N": -2.11, "O": -1.79, "Si": 3.28, "Zr": 4.17}}, "notes_on_the_results": {"caution": ["In these cells, as last relaxed in r²SCAN+rVV10 by our DFT code, boron has only two neighbours within 2 Å at 4 of 19 sites. The learned potential's fast quench often leaves such atoms, which a real glass needn't have. In r²SCAN+rVV10, cells with them typically have a harmonic mode at 1,800 to 2,100 cm⁻¹, which cells without them lack."]}, "run_times": ["r²SCAN+rVV10 relaxation, perturbation theory with a field and Allen–Feldman sums in our DFT code, 6 runs (97 to 100 atoms): 357 to 471 s each on 16 vCPUs (AMD EPYC)."]}